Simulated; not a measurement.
{"formula": "TaON", "space_group": "P2_1/c", "property": "infrared spectrum", "method": {"name": "r²SCAN, from the harmonic vibrations at Γ and the Born charges", "program": "our DFT code", "known_error": "In our tests of r²SCAN on 200 measured infrared and Raman lines of 41 crystals, half of the frequencies were within 1.6% and nine in ten within 7%, soft ones worst, but no intensity was compared with a measurement."}, "notes": ["By symmetry, the optical modes are 9Ag + 9Bg, seen in Raman spectra alone; and 8Au + 7Bu, seen in infrared spectra alone.", "The lines are at their harmonic, transverse frequencies. Stability away from Γ wasn't calculated. Only some are described one by one, mostly the strongest. Intensities are areas, averaged over directions and for a mole of the formula as it's written. A relative one has the largest as 100, and is null where symmetry forbids the line. Brackets give the direction of the field that is absorbed. Only the main shares of the kinetic energy are given. A line with no motion named may still stretch bonds.", "The values leave out spin–orbit coupling.", "The remaining notes are on the crystal's structure and ground state.", "The gap in r²SCAN is typically 20 to 30% too narrow, by our tests."], "caution": "The crystal's structure or ground state is in some doubt; see the notes after the results.", "structure": {"cell": {"a": 4.971, "b": 5.035, "c": 5.186, "beta": 99.63}, "sites": [["Ta", "4e", 0.2069, 0.0453, 0.2839], ["O", "4e", 0.4378, 0.1742, 0.653], ["N", "4e", 0.0558, 0.744, 0.5211]], "relaxed_in": "r²SCAN", "starting_structure": "a measured one from the Crystallography Open Database"}, "values": {"infrared_active_lines": 15, "strongest_line_cm-1": 431, "its_intensity_km_per_mol": 1598, "total_intensity_km_per_mol": 5311, "highest_polar_longitudinal_frequency_cm-1": 842, "lines": [{"frequency_cm-1": 130, "symmetry": "Ag", "relative_intensity": null, "raman_active": true, "kinetic_energy": "Ta 86%"}, {"frequency_cm-1": 258, "symmetry": "Bu (⊥ b)", "relative_intensity": 13, "raman_active": false, "kinetic_energy": "Ta 43%, O 38%, N 19%"}, {"frequency_cm-1": 270, "symmetry": "Au (∥ b)", "relative_intensity": 24, "raman_active": false, "kinetic_energy": "O 91%"}, {"frequency_cm-1": 375, "symmetry": "Bu (⊥ b)", "relative_intensity": 48, "raman_active": false, "kinetic_energy": "O 71%, N 18%", "motion": "stretches Ta–O"}, {"frequency_cm-1": 423, "symmetry": "Bu (⊥ b)", "relative_intensity": 18, "raman_active": false, "kinetic_energy": "N 82%", "motion": "stretches Ta–N"}, {"frequency_cm-1": 431, "symmetry": "Au (∥ b)", "relative_intensity": 100, "raman_active": false, "kinetic_energy": "N 49%, O 45%", "motion": "stretches Ta–N and Ta–O"}, {"frequency_cm-1": 487, "symmetry": "Bu (⊥ b)", "relative_intensity": 67, "raman_active": false, "kinetic_energy": "N 61%, O 29%", "motion": "stretches Ta–N"}, {"frequency_cm-1": 514, "symmetry": "Au (∥ b)", "relative_intensity": 4, "raman_active": false, "kinetic_energy": "O 73%, N 27%", "motion": "stretches Ta–O"}, {"frequency_cm-1": 549, "symmetry": "Bu (⊥ b)", "relative_intensity": 44, "raman_active": false, "kinetic_energy": "N 51%, O 44%", "motion": "stretches Ta–N and Ta–O"}, {"frequency_cm-1": 845, "symmetry": "Bg", "relative_intensity": null, "raman_active": true, "kinetic_energy": "N 83%, O 17%", "motion": "stretches Ta–N"}], "all_absorbing_lines_cm-1": [162, 196, 258, 270, 272, 375, 423, 431, 445, 487, 514, 549, 627, 773, 828], "their_relative_intensities": [0, 3, 13, 24, 1, 48, 18, 100, 4, 67, 4, 44, 1, 4, 2]}, "ground_state": {"method": "r²SCAN", "program": "our DFT code", "energy_above_hull_meV_per_atom": 0, "magnetic_order": "none"}, "notes_on_the_results": {"notes": ["The Born charges, as means over directions and each element's atoms, are 6.36 for Ta, −2.91 for O and −3.45 for N.", "The remaining notes are on the crystal's structure and ground state.", "Only estimates put some other structures of this formula higher, so one may still be lower. They rest partly on a stored DFT result in ABINIT's r²SCAN, shifted by a fit to the scale of our DFT code's r²SCAN, and partly on a structure that a learned potential relaxed, and DFT didn't."]}, "run_times": {"this_property": ["Our DFT code, r²SCAN DFPT Γ-point phonons, permittivity and Born charges with their ground state (12 atoms, 120 k-points, 480-point k-mesh for the field's response in a reduced basis): 2.7 min on 16 vCPUs (AMD EPYC)."]}}